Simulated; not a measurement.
{"formula": "ZnGaON", "space_group": "Pca2_1", "property": "point defect", "of": {"defect": "N on O's site"}, "method": {"name": "DD-RSH-CAM supercell at one k-point, with the atoms held where r²SCAN left them after a search in PBEsol, and corrected for its size", "program": "VASP 6.6.1, with our DFT code for the band gap and the permittivities, and pydefect 0.10.1 for the correction"}, "notes": ["Charges from +1 to −1 were calculated, in a supercell of 64 atoms whose images lie 10.0 Å apart. There, at one mean-value k-point, away from Γ, VASP relaxed nine defect structures with PBEsol, and then, with r²SCAN, the best at each charge that the defect held. A relaxation stops, often at its first step in the second functional, once it is predicted to gain under 4 meV more in the first or 8 meV in the second, and that gain is counted. One that runs out of steps may have up to 50 meV left. The size correction (after Kumagai and Oba) uses a static permittivity of 9.0 to 10.6 by axis.", "VASP then ran DD-RSH-CAM on four of the defect's structures and on the perfect cell, with the atoms held. Those are the states that were stable in r²SCAN or might become so, and the hybrid hasn't tested any other charge. The valence-band top is the perfect cell's highest level, moved by r²SCAN's step from its k-point to the true top, and the gap of 3.4 eV is DD-RSH-CAM's by our DFT code. DD-RSH-CAM's share of exact exchange falls from 100% at short range to 21% at long range, which is the inverse of the crystal's electronic permittivity, and is half way between at 0.3 Å.", "The remaining notes are on the crystal's structure and ground state.", "The gap of an oxide of Zn, Cd, In or tetravalent Sn in r²SCAN is often half the real one."], "caution": "Some of these results are doubtful; see the notes after them.", "structure": {"cell": {"a": 5.561, "b": 6.41, "c": 5.206}, "sites": [["Zn", "4a", 0.0792, 0.1336, 0], ["Ga", "4a", 0.0876, 0.6168, 0.0008], ["O", "4a", 0.0735, 0.1325, 0.3904], ["N", "4a", 0.0905, 0.6184, 0.3694]], "relaxed_in": "r²SCAN", "starting_structure": "a calculated one from the Open Quantum Materials Database"}, "values": {}, "ground_state": {"method": "r²SCAN", "program": "our DFT code", "energy_above_hull_meV_per_atom": 10, "magnetic_order": "none"}, "notes_on_the_results": {"notes": ["Its levels in DD-RSH-CAM aren't settled, since at a charge of +1 a carrier has a wide orbital, which in so small a cell gains up to 0.4 eV too much by exchange with itself.", "Counting from the valence-band top, the study from r²SCAN's energies, in HSE06's gap of 2.7 eV, has (0/−1) at 1.06 eV. That puts (0/−1) 1.62 eV below HSE06's conduction-band bottom.", "These further numbers aren't settled. By DD-RSH-CAM's own states, at +1, 0 and −1, (+1/0) lies 0.29 eV above the valence-band top, and (0/−1) lies 1.47 eV above the valence-band top. The energy of so spread a hole depends on the cell. At its one k-point, the perfect crystal's highest filled level lies 0.16 eV below the valence-band top, and the hole gains up to 0.41 eV by exchange with itself.", "The remaining notes are on the crystal's structure and ground state.", "The crystal lies 10 meV per atom above another structure of this formula, one from our own calculations in space group P3m1."], "on_the_method": {"known_error": "This sort of defect wasn't checked systematically, but donors' levels deeper than 0.1 eV were 0.4 eV from measured ones on average, and anion vacancies' 0.2 eV."}}, "run_times": {"this_property": ["Our DFT code, r²SCAN DFPT permittivity and Born charges with their ground state (16 atoms, 96 k-points, further k-points of its own for the field's response): 44 s on 16 vCPUs (AMD EPYC).", "Our DFT code, RPA@r²SCAN dielectric matrix at one q-point with its ground state (16 atoms, 2 k-points, 774 empty bands, 150 eV screening cutoff): 12 s on 16 vCPUs (AMD EPYC).", "Our DFT code, DD-RSH-CAM single point (16 atoms, 54 k-points): 60 s on 16 vCPUs (AMD EPYC).", "Our DFT code, r²SCAN single point (16 atoms, 48 k-points): 11 s on 4 vCPUs (AMD EPYC).", "Our DFT code, HSE06 single point (16 atoms, 54 k-points): 50 s on 16 vCPUs (AMD EPYC).", "Our DFT code, r²SCAN single point with band energies (16 atoms, 108 k-points, bands at 4 k-points): 19 s on 4 vCPUs (AMD EPYC).", "Our DFT code, r²SCAN DFPT Γ-point phonons, permittivity and Born charges with their ground state (16 atoms, 96 k-points, further k-points of its own for the field's response): 70 s on 16 vCPUs (AMD EPYC).", "pydefect, finite-size charge corrections, 15 runs: 2 to 3 s each on 4 vCPUs (AMD EPYC), summing to 39 s.", "Its runs, timed or not, include those on the perfect crystal, and the semilocal search for the defect's structures."]}}